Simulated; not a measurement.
{"formula": "LuTiO3", "space_group": "Pnma", "property": "refractive index and optical absorption", "method": {"name": "r²SCAN+U by independent particles, moved to HSE06's gap, without excitons, local fields, phonons or spin–orbit coupling", "program": "dft", "known_error": "We have no test on magnets, and in our tests on 54 other crystals with direct gaps over 1.2 eV, it missed the refractive index measured below the gap by 3% on average."}, "notes": ["In a magnet one shift for all transitions is crude, and those within an ion's own shell, which colour many such crystals, are missing.", "r²SCAN puts lutetium's filled 4f level too high, so it may form the valence top here or mix into it, where a real crystal's doesn't.", "HSE06 can hold up moments and open a false gap in a compound that is really a metal, as many with one d electron or a mixed valence are.", "The onsets share the error of HSE06's gap. In our tests on seven magnetic oxides of Ti or V, HSE06's gap was 0.9 to 2.2 eV wider than the measured one.", "Coordinates of k are in the reciprocal axes of the conventional cell.", "The remaining notes are on the crystal's structure and ground state.", "r²SCAN+U can choose the wrong magnetic order, or give one to a crystal that really has none.", "A U can give moments to a compound with one d electron that really has none, as it does the metal SrVO₃, and VO₂, whose ions really pair."], "structure": {"cell": {"a": 5.66, "b": 7.578, "c": 5.261}, "sites": [["Lu", "4c", 0.0759, 0.25, 0.4753], ["Ti", "4a", 0, 0, 0], ["O", "4c", 0.4475, 0.25, 0.6358], ["O", "8d", 0.1865, 0.5633, 0.6878]], "relaxed_in": "r²SCAN+U (U = 1.4 eV on Ti)", "starting_structure": "a calculated one from the Open Quantum Materials Database"}, "values": {"refractive_index_at_long_wavelengths": 2.22, "electronic_permittivity": 4.95, "refractive_index_at_589_nm": 2.42, "refractive_index_at_589_nm_by_polarisation": {"along a": 2.5, "along b": 2.26, "along c": 2.49}, "birefringence_at_long_wavelengths": 0.11, "birefringence_at_589_nm": 0.233, "abbe_number": null, "onset_of_direct_absorption_at_1_per_μm_eV": 2.47, "onset_above_band_gap_eV": 0.21, "onset_of_direct_absorption_at_10_per_μm_eV": 2.55, "direct_absorption_at_589_nm_per_μm": 0, "efficiency_of_an_ideal_solar_cell_0.5_μm_thick_by_direct_absorption_percent": 11.4}, "ground_state": {"method": "r²SCAN+U", "program": "dft", "energy_above_hull_meV_per_atom": 0, "magnetic_order": "ferromagnetic"}, "notes_on_the_results": {"notes": ["Every transition is moved up by 0.99 eV, which makes the least direct gap 2.35 eV, as in HSE06. The band gap in HSE06 is 2.26 eV, and without phonons nothing is absorbed between the two.", "The transition across r²SCAN+U's least direct gap, at a point near k = (0, 0.25, 0), is forbidden or nearly so: its Kane energy 2|p|²/m is under 0.01 eV. No transition at that point up to 3.0 eV higher has a mean Kane energy of 1 eV.", "The polarisations' onsets lie close together: their spread, from where one reaches 1 per μm to where all do, is 0.07 eV.", "Up to 9 eV, the mean ε₂, smoothed, has peaks of 4.1 at 2.8 eV and 4.2 at 6.6 eV.", "The mean index rises by 0.5770 from 656 to 486 nm, for an Abbe number of 2.5, which doesn't count, since the crystal absorbs at or near those wavelengths.", "Sunlight (AM1.5G) offers 9.6 mA/cm² above the band gap of 2.26 eV, of which a film 500 nm thick on a mirror, with no reflection at its front, absorbs 6.4 by direct transitions. With only the radiative loss of a perfect absorber with that gap, a film's efficiency would be 11.4%."]}, "run_times": {"this_property": ["HSE06 single point with band energies (20 atoms, 32 k-points, bands at 2 k-points, spin-polarised): 89 s on 16 vCPUs (Intel Xeon).", "r²SCAN+U single point with independent-particle optics, 2 runs (20 atoms, 200 k-points, spin-polarised): 42 s (1 k-point for the optics, 65 empty bands) and 13 min (93 empty bands) on 16 vCPUs (AMD EPYC).", "Together these used 4.2 vCPU-hours."]}}